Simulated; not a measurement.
{"formula": "YbHfIr2", "space_group": "P4/mmm", "property": "relaxed structure and formation energy", "method": {"name": "r²SCAN", "program": "our DFT code", "known_error": "On alloys and other crystals with few anions or none in our tests, it missed measured formation enthalpies by 0.05 eV per atom and volumes by 1.5% on average. Its competing phases and elements may have used any of our builds. Put on one zero, their energies agreed within 0.13 meV per atom in nine of ten, but about one magnetic run in fifty ended in another state."}, "notes": ["A learned potential took the relaxation's first steps, and DFT finished it. No distortion of lower symmetry was looked for, except any that an order of spins or orbitals brings, so the crystal may be unstable against one.", "The values with spin–orbit coupling rest on a further run, with no atom moved and the spins started along c. All the others leave it out. In our tests on six compounds, our DFT code and VASP differed by 0.01 eV per atom on average in the coupling's effect on the formation energy.", "The hull is built from a list of measured and predicted phases of these elements, in the same method. Most of those were relaxed by a learned potential and then loosely by DFT, which in a few left the potential's cell as it was.", "In our tests the cohesive energies of 22 transition metals missed by 0.4 eV per atom on average, and a compound carries its elements' errors in proportion.", "The states at the Fermi level are averaged over about 0.1 eV.", "The formation energy is relative to fcc Yb, hcp Hf and fcc Ir.", "r²SCAN binds trivalent Yb too weakly, by about 0.6 eV for each Yb atom beyond its usual error, and divalent YbCl₂ by 0.4, in our tests against measurement. It also puts Yb's filled 4f levels too high, which narrows the gap of a compound of divalent Yb or closes it.", "r²SCAN can give a metal moments that are too large, or that the real one lacks, and can choose the wrong order."], "caution": "Some of these results are doubtful; see the notes after them.", "structure": {"cell": {"a": 3.21, "c": 7.113}, "sites": [["Yb", "1a", 0, 0, 0], ["Hf", "1b", 0, 0, 0.5], ["Ir", "2h", 0.5, 0.5, 0.2774]], "relaxed_in": "r²SCAN", "before_relaxation": {"source": "a guess, made by putting other elements into another crystal's structure, and relaxing or resizing it with learned potentials", "space_group": "P4/mmm", "cell": {"a": 3.206, "c": 7.068}, "sites": [["Yb", "1a", 0, 0, 0], ["Hf", "1b", 0, 0, 0.5], ["Ir", "2h", 0.5, 0.5, 0.2765]]}}, "values": {"formation_energy_eV_per_atom": -0.916, "energy_above_hull_meV_per_atom": 0, "cohesive_energy_eV_per_atom": 6.57, "band_gap_eV": 0.0, "states_at_fermi_level_per_eV_per_atom": 1.09, "unenhanced_sommerfeld_coefficient_mJ_per_K2_per_mol_of_atoms": 2.56, "density_g_per_cm3": 16.68, "volume_Å3_per_atom": 18.32, "magnetic_order": "ferromagnetic", "kind_of_order_is_decided_in_this_method": false, "net_moment_μB_per_formula_unit": 0.42, "formation_energy_with_spin_orbit_eV_per_atom": -0.929, "band_gap_with_spin_orbit_eV": 0.0, "states_at_fermi_level_with_spin_orbit_per_eV_per_atom": 1.39, "dimensions_of_bonding": 3, "is_polar": false, "nearest_neighbours_Å": {"Hf–Ir": 2.77, "Yb–Ir": 3.01}, "neighbours": {"Yb": "8 Ir at 3.01 Å, 4 Yb at 3.21 Å and 2 Hf at 3.56 Å", "Hf": "8 Ir at 2.77 Å, 4 Hf at 3.21 Å and 2 Yb at 3.56 Å", "Ir": "4 Hf at 2.77 Å, 4 Yb at 3.01 Å and 5 Ir (1 at 3.17 and 4 at 3.21 Å)"}, "lowest_mixture_of_other_formulas": [{"formula": "Yb2HfIr3", "space_group": "P6_3/mmc", "share_of_atoms": 0.75, "formation_energy_eV_per_atom": -0.868, "structure_is_by_analogy": true}, {"formula": "HfIr", "space_group": "Cmcm", "share_of_atoms": 0.25, "formation_energy_eV_per_atom": -1.053, "structure_is_by_analogy": true}], "energy_above_that_mixture_meV_per_atom": -1}, "notes_on_the_results": {"notes": ["Learned potentials relaxed some other structures of this formula and put them higher, and DFT didn't calculate them. The nearest is in space group Fm-3m, and is estimated to lie about 95 meV per atom higher.", "The relaxed crystal is itself among the listed phases, one built by analogy with a form of CaHfIr₂.", "The magnetic order is undecided, since the lowest states are too close to rank with confidence.", "Spin–orbit coupling's change in the states at the Fermi level is so large that it may come from a sharp peak in the density of states, and is then unreliable."]}, "run_times": {"relaxation_and_ground_state": ["The learned potential PET-MAD, first guess at the structure, which DFT may not use (4 atoms): 13 s on 4 vCPUs (AMD EPYC).", "Our DFT code, r²SCAN single point, 8 runs: from 9 s (4 atoms, 432 k-points, light settings) to 37 s (8 atoms, 256 k-points, spin-polarised, light settings) on 4 vCPUs (Intel Xeon), summing to 2.8 min.", "Our DFT code, r²SCAN single point, 2 runs (spin-polarised): 21 s (16 atoms, 108 k-points, light settings) and 41 s (8 atoms, 1,440 k-points) on 16 vCPUs (Intel Xeon).", "Our DFT code, r²SCAN relaxation (4 atoms, 486 k-points, spin-polarised, 6 steps): 26 s on 4 vCPUs (Intel Xeon).", "Our DFT code, r²SCAN relaxation, 3 runs (spin-polarised): from 20 s (4 atoms, 2,890 k-points, 4 steps) to 61 s (8 atoms, 1,440 k-points, 4 steps) on 16 vCPUs (Intel Xeon), summing to 1.7 min.", "Our DFT code, r²SCAN single point, 2 runs (8 atoms, spin-polarised, light settings): 72 s (243 k-points) and 80 s (216 k-points) on 4 vCPUs (Intel Xeon).", "Our DFT code, r²SCAN single point with band energies (4 atoms, 2,880 k-points, bands at 270 k-points, spin-polarised): 20 s on 16 vCPUs (Intel Xeon).", "Our DFT code, r²SCAN single point with density of states (4 atoms, 2,000 k-points, spin-polarised): 33 s on 4 vCPUs (Intel Xeon).", "Our DFT code, r²SCAN+SOC single point with density of states (4 atoms, 2,000 k-points): 14 s on 16 vCPUs (AMD EPYC).", "Together these used 79 vCPU-minutes."]}}